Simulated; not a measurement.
{"formula": "KNdSiS4", "space_group": "P2_1", "property": "spontaneous polarisation and its reversal", "method": {"name": "r²SCAN+rVV10, by the Berry phase along a path from a relaxed non-polar structure, at 0 K", "program": "Our DFT code, with our own scripts for that structure, the path, the branch and the barrier", "known_error": "In our tests on 22 ferroelectric phases, the polarisation at 0 K was typically 28% from the one measured at finite temperature and usually too high, by half or more in all five with barriers under 5 meV per atom. At worst it was 6.6 times the measured one in SrBi₂Ta₂O₉ and 3.5 times in Sn₂P₂S₆, or 1.9 and 2.3 times other published values, which we took up only after seeing those misses. No measurement tests the barrier or the field."}, "notes": ["The polarisation is the change from the reference, a non-polar structure halfway to the reversed crystal, on the one branch that the Berry phase follows over 6 points of a path from there to the crystal, which are interpolated and not relaxed. It is the charge that this route carries, and one that moves other atoms, or turns whole molecules, can give another size or the opposite sign.", "The reference was relaxed with its symmetry held, and is given with its own axes, origin and order of sites.", "The shifts of the crystal's sites run from the reference to the crystal, and are measured from the mean of the S atoms.", "The reference is the top of the path. Another route could be easier.", "The ideal field comes from the path's steepest slope of the energy against the polarisation, with the whole crystal turning over at once. Real crystals switch at far lower fields, by moving the walls between domains, if they don't break down first.", "The tests that give the known error had no compound of Nd.", "The remaining notes are on the crystal's structure and ground state.", "Nd is calculated as trivalent, with its 4f electrons held in the core, so their moment and levels are left out. Its PAW file is pslibrary's, regenerated with an added f projector that was set by agreement with VASP.", "The gap in r²SCAN+rVV10 is usually too narrow, but the 4f levels that are left out, above all Pr's and Tb's, can really lie inside a wide gap, and make the real one narrower still."], "values": {"spontaneous_polarisation_μC_per_cm2": 7.5, "switching_barrier_upper_bound_meV_per_atom": 2.8, "polar_well_depth_upper_bound_meV_per_atom": 2.8, "ideal_switching_field_upper_bound_MV_per_cm": 3.8, "its_components_along_the_axes_μC_per_cm2": {"b": 7.5}, "quanta_between_branches_μC_per_cm2": {"b": 30.3}, "shifts_along_the_polarisation_Å": {"K": 0.1, "Nd": 0.2, "Si": 0.02, "S1": 0.02, "S2": -0.23, "S3": 0.09, "S4": 0.12}, "reference_band_gap_eV": 2.81, "reference_energy_above_the_crystal_meV_per_atom": 2.8, "reference_structure": {"space_group": "P2_1/m", "cell": {"a": 6.49, "b": 6.55, "c": 8.563, "beta": 107.64}, "sites": [["K", "2e", 0.225, 0.25, 0.4336], ["Nd", "2e", 0.2697, 0.25, 0.9479], ["Si", "2e", 0.7144, 0.25, 0.8138], ["S", "2e", 0.8998, 0.25, 0.0659], ["S", "2e", 0.9091, 0.25, 0.6584], ["S", "4f", 0.4992, 0.5021, 0.7736]]}}, "structure": {"cell": {"a": 6.492, "b": 6.613, "c": 8.55, "beta": 107.75}, "sites": [["K", "2a", 0.2238, 0, 0.4327], ["Nd", "2a", 0.2709, 0.0155, 0.9487], ["Si", "2a", 0.285, 0.4877, 0.1857], ["S", "2a", 0.0903, 0.4871, 0.3411], ["S", "2a", 0.097, 0.4501, 0.9352], ["S", "2a", 0.4817, 0.7509, 0.2188], ["S", "2a", 0.4829, 0.7507, 0.7672]], "relaxed_in": "r²SCAN+rVV10", "starting_structure": "a calculated one from the Open Quantum Materials Database"}, "ground_state": {"method": "r²SCAN+rVV10", "program": "our DFT code", "energy_above_hull_meV_per_atom": 0, "magnetic_order_without_4f_moments": "none"}, "notes_on_the_results": {"notes": ["The path has a gap at every point that was calculated."]}, "run_times": {"this_property": ["Our DFT code, r²SCAN+rVV10 relaxation (14 atoms, 24 k-points, 7 steps): 50 s on 16 vCPUs (AMD EPYC).", "Our DFT code, r²SCAN+rVV10 single point (14 atoms, 120 k-points): 11 s on 16 vCPUs (Intel Xeon).", "Our DFT code, r²SCAN+rVV10 single point with band energies, 2 runs (14 atoms, 30 k-points): 15 s (bands at 21 k-points) and 19 s (bands at 76 k-points) on 16 vCPUs (Intel Xeon).", "Our DFT code, r²SCAN+rVV10 single point with band energies (14 atoms, 30 k-points, bands at 10 k-points): 42 s on 4 vCPUs (Intel Xeon).", "Our DFT code, r²SCAN+rVV10 single point with Berry-phase polarisation, 6 runs (14 atoms, 48 k-points): 87 s to 1.8 min each on 4 vCPUs (Intel Xeon), summing to 9.5 min.", "Together these used 66 vCPU-minutes."]}}